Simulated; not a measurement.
{"formula": "NiSnF4", "space_group": "C2/c", "property": "band gap", "method": {"name": "HSE06, without phonons or spin–orbit coupling, but for the values that name the coupling", "program": "dft", "known_error": "In our tests on 44 magnetic insulators of 3d metals, HSE06 missed the measured gap, mostly an edge of absorption, by 0.7 eV on average, and was usually too wide."}, "notes": ["Whether the gap is direct is judged in the zone of the magnetic cell, which is twice as large as the crystal's primitive cell and folds its bands.", "Excitations within a partly filled d shell can absorb light far below this gap.", "That is with the moments along c, and is only an estimate, since a magnet's band edges may be other states in the two methods.", "The remaining notes are on the crystal's structure and ground state.", "r²SCAN+U can choose the wrong magnetic order, or give one to a crystal that really has none."], "caution": "The crystal's structure or ground state is in some doubt; see the notes after the results.", "values": {"band_gap_eV": 4.9, "gap_type": "indirect", "least_direct_gap_eV": 4.97, "band_gap_with_spin_orbit_eV": 4.87, "sizes_of_the_largest_moments_within_atomic_spheres_μB": {"Ni": 1.75}}, "structure": {"cell": {"a": 6.77, "b": 10.074, "c": 5.892, "beta": 109.81}, "sites": [["Ni", "4e", 0, -0.0063, 0.25], ["Sn", "4e", 0, 0.6248, 0.25], ["F", "8f", 0.0255, 0.1315, 0.0197], ["F", "8f", 0.1805, 0.5248, 0.6394]], "relaxed_in": "r²SCAN+U (U = 2.4 eV on Ni)", "starting_structure": "a calculated one from the Alexandria database"}, "ground_state": {"method": "r²SCAN+U", "program": "dft", "energy_above_hull_meV_per_atom": 80, "band_gap_eV": 4.1, "band_gap_with_spin_orbit_eV": 4.06, "magnetic_order": "antiferromagnetic", "kind_of_order_is_decided_in_this_method": false}, "notes_on_the_results": {"notes": ["The gap with spin–orbit coupling is HSE06's, less the 0.03 eV that the coupling takes from the gap in r²SCAN+U on this structure.", "The remaining notes are on the crystal's structure and ground state.", "The crystal's relaxation moved far from the starting structure.", "Another structure of this formula, one from Alexandria in space group P-1, lies 58 meV per atom below the crystal.", "The magnetic order is undecided, since the lowest states are too close to rank with confidence."]}, "run_times": {"this_property": ["HSE06 single point with band energies (24 atoms, 18 k-points, bands at 9 k-points, spin-polarised): 66 s on 16 vCPUs (AMD EPYC)."]}}